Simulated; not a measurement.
{"formula": "MgAl2H8", "space_group": "P-3m1", "property": "band gap", "method": {"name": "HSE06, without phonons or spin–orbit coupling, but for the values that name the coupling", "program": "dft"}, "notes": ["HSE06's band edges were sought on its k-mesh, at points where the ground state's bands lie at or near their edges, and where its own levels pointed to a narrower gap. So a place that symmetry doesn't fix is usually taken from those bands, and is only rough.", "Coordinates of k are in the reciprocal axes of the conventional cell."], "values": {"band_gap_eV": 5.75, "gap_type": "indirect", "valence_top_at": "near k = (0.33, 0.32, 0.5)", "conduction_bottom_at": "near k = (0, 0, 0.33)", "least_direct_gap_eV": 6.17, "least_direct_gap_at": "near k = (0, 0, 0.29)", "band_gap_with_spin_orbit_eV": 5.75}, "structure": {"cell": {"a": 5.203, "c": 5.719}, "sites": [["Mg", "1a", 0, 0, 0], ["Al", "2d", "1/3", "2/3", 0.3024], ["H", "2d", "1/3", "2/3", 0.582], ["H", "6i", 0.1675, 0.8325, 0.1959]], "relaxed_in": "r²SCAN+rVV10", "starting_structure": "a calculated one from the Materials Project"}, "ground_state": {"method": "r²SCAN+rVV10", "program": "dft", "energy_above_hull_meV_per_atom": 56, "band_gap_eV": 5.16, "magnetic_order": "none"}, "notes_on_the_results": {"notes": ["Spin–orbit coupling doesn't change the gap in r²SCAN on this structure, and so is taken not to change HSE06's."], "on_the_method": {"known_error": "In our tests on crystals other than halides to which it gave 4 to 6 eV, HSE06 missed 14 measured band gaps by 0.4 eV on average, nearly always too narrow, and 28 edges of absorption by as much, either way."}}, "run_times": {"this_property": ["HSE06 single point with band energies (11 atoms, 48 k-points, bands at 5 k-points): 6 s on 16 vCPUs (AMD EPYC).", "r²SCAN single point, 2 runs (11 atoms): 5 s (100 k-points) and 7 s (336 k-points) on 4 vCPUs (AMD EPYC).", "r²SCAN single point with band energies, 4 runs (11 atoms, 100 k-points): from 6 s (bands at 35 k-points) to 7 s (bands at 21 k-points) on 4 vCPUs (AMD EPYC), summing to 27 s.", "r²SCAN+SOC single point with band energies (11 atoms, 100 k-points, with a search for the band edges over many further k-points): 4 s on 16 vCPUs (AMD EPYC).", "Together these used 5.3 vCPU-minutes.", "Of these, the runs added for a study of the band edges with spin–orbit coupling (methods run: r²SCAN, r²SCAN+SOC) used 3.7 vCPU-minutes.", "A calculation may also rest on runs that weren't added for it."]}}